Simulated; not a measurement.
{"series": "Responses to fields and strains: ZrO2 with n Y on cation sites, n Ga on cation sites and n anion vacancies, in a cell of 32 formula units, stress-free", "what_changes": "the number n", "about": "These values are gathered from the members' own records, and the series may have further members that aren't given here. A pair of members is compared in the methods that have both. The methods disagree on it if two put it in opposite orders, each by more than any stated margin, and it's otherwise too close to tell if one is within that margin. Signs are counted likewise. A percentage is null where the mean size is within the margin. Agreement between methods doesn't show that they're right.", "quantities": [{"quantity": "the polar phase's mean static permittivity", "methods_and_checks": ["DFT, for one domain at 0 K, from structures that the learned potential PET-MAD proposed. Each functional has its own relaxations. Against measurements, the static permittivity of stress-free cells in r²SCAN+rVV10 had errors of −31 to +145% (8 values) in HfO2 and its alloys and −11 to +27% (6 values) in ZrO2 and its alloys."], "members": [{"member": "n = 0 (Zr32O64)", "r²SCAN+rVV10": 25.0, "r²SCAN": 25.8, "PBEsol": 26.4, "LDA": 24.5, "HSE06": 24.8}, {"member": "n = 1 (Zr30YGaO63)", "r²SCAN+rVV10": 26.3, "r²SCAN": 26.8, "PBEsol": 27.4, "LDA": 26.2, "HSE06": 25.6}, {"member": "n = 2 (Zr28Y2Ga2O62)", "note": "In r²SCAN and HSE06 the polar cell lies 25 to 26% of the way from the pure phase to the tetragonal phase, so its piezoelectric constants can be far from an undistorted one's. The polar phase's ions don't respond linearly to fields of ±1 MV/cm in r²SCAN+rVV10, so its linear values may hold only for much smaller ones.", "r²SCAN+rVV10": 36.0, "r²SCAN": 33.2, "PBEsol": 32.8, "HSE06": 29.6}], "agreement": {"margin": 0.3, "all methods": {"on_each_member's_sign": {"agree": 3, "disagree": 0}, "on_each_pair's_order": {"agree": 3, "disagree": 0}}, "r²SCAN against r²SCAN+rVV10": {"on_each_member's_sign": {"agree": 3, "disagree": 0}, "on_each_pair's_order": {"agree": 3, "disagree": 0}, "mean_difference": -0.5, "mean_absolute_difference_as_percent_of_the_mean_size": 4.7, "mean_absolute_difference_in_changes_between_members_as_percent_of_their_mean_size": 32.7}, "PBEsol against r²SCAN+rVV10": {"on_each_member's_sign": {"agree": 3, "disagree": 0}, "on_each_pair's_order": {"agree": 3, "disagree": 0}, "mean_difference": -0.233, "mean_absolute_difference_as_percent_of_the_mean_size": 6.5, "mean_absolute_difference_in_changes_between_members_as_percent_of_their_mean_size": 41.8}, "HSE06 against r²SCAN+rVV10": {"on_each_member's_sign": {"agree": 3, "disagree": 0}, "on_each_pair's_order": {"agree": 3, "disagree": 0}, "mean_difference": -2.43, "mean_absolute_difference_as_percent_of_the_mean_size": 8.4, "mean_absolute_difference_in_changes_between_members_as_percent_of_their_mean_size": 56.4}, "LDA against r²SCAN+rVV10": {"on_each_member's_sign": {"agree": 2, "disagree": 0}, "on_each_pair's_order": {"agree": 1, "disagree": 0}, "mean_difference": -0.3, "mean_absolute_difference_as_percent_of_the_mean_size": 1.2, "mean_absolute_difference_in_changes_between_members_as_percent_of_their_mean_size": 30.8}}}, {"quantity": "the polar phase's e33, in C/m²", "methods_and_checks": ["DFT, for one domain at 0 K, from structures that the learned potential PET-MAD proposed. Each functional has its own relaxations. Signs are for an axis along the polarisation, as counted from the fluorite structure. This quantity wasn't checked against measurements in HfO2 or ZrO2."], "members": [{"member": "n = 0 (Zr32O64)", "r²SCAN+rVV10": -1.66, "r²SCAN": -1.48, "PBEsol": -1.56, "LDA": -1.78, "HSE06": -1.41}, {"member": "n = 1 (Zr30YGaO63)", "r²SCAN+rVV10": -1.35, "r²SCAN": -1.18, "PBEsol": -1.26, "LDA": -1.38, "HSE06": -1.06}, {"member": "n = 2 (Zr28Y2Ga2O62)", "note": "In r²SCAN and HSE06 the polar cell lies 25 to 26% of the way from the pure phase to the tetragonal phase, so its piezoelectric constants can be far from an undistorted one's. The polar phase's ions don't respond linearly to fields of ±1 MV/cm in r²SCAN+rVV10, so its linear values may hold only for much smaller ones.", "r²SCAN": -1.71, "PBEsol": -1.61, "HSE06": -1.28}]}, {"quantity": "the polar phase's d33 with its plane clamped, in pm/V", "methods_and_checks": ["DFT, for one domain at 0 K, from structures that the learned potential PET-MAD proposed. Each functional has its own relaxations. Signs are for an axis along the polarisation, as counted from the fluorite structure. This quantity wasn't checked against measurements in HfO2 or ZrO2."], "members": [{"member": "n = 0 (Zr32O64)", "r²SCAN+rVV10": -4.43, "r²SCAN": -3.9, "PBEsol": -4.29, "LDA": -4.76, "HSE06": -3.56}, {"member": "n = 1 (Zr30YGaO63)", "r²SCAN+rVV10": -3.53, "r²SCAN": -3.08, "PBEsol": -3.41, "LDA": -3.57, "HSE06": -2.69}, {"member": "n = 2 (Zr28Y2Ga2O62)", "note": "In r²SCAN and HSE06 the polar cell lies 25 to 26% of the way from the pure phase to the tetragonal phase, so its piezoelectric constants can be far from an undistorted one's. The polar phase's ions don't respond linearly to fields of ±1 MV/cm in r²SCAN+rVV10, so its linear values may hold only for much smaller ones.", "r²SCAN": -5.01, "PBEsol": -4.73, "HSE06": -3.59}]}, {"quantity": "the tetragonal phase's mean static permittivity", "methods_and_checks": ["DFT, for one domain at 0 K, from structures that the learned potential PET-MAD proposed. Each functional has its own relaxations. Against measurements, the static permittivity of stress-free cells in r²SCAN+rVV10 had errors of −31 to +145% (8 values) in HfO2 and its alloys and −11 to +27% (6 values) in ZrO2 and its alloys."], "members": [{"member": "n = 0 (Zr32O64)", "r²SCAN+rVV10": 48.7, "r²SCAN": 56.8, "PBEsol": 51.5, "LDA": 40.2, "HSE06": 52.3}, {"member": "n = 1 (Zr30YGaO63)", "r²SCAN+rVV10": 40.4, "r²SCAN": 45.9, "PBEsol": 43.1, "LDA": 35.9, "HSE06": 43.9}, {"member": "n = 2 (Zr28Y2Ga2O62)", "r²SCAN+rVV10": 30.6, "r²SCAN": 32.0, "PBEsol": 32.9, "LDA": 30.2, "HSE06": 31.2}], "agreement": {"margin": 0.4, "all methods": {"on_each_member's_sign": {"agree": 3, "disagree": 0}, "on_each_pair's_order": {"agree": 3, "disagree": 0}}, "r²SCAN against r²SCAN+rVV10": {"on_each_member's_sign": {"agree": 3, "disagree": 0}, "on_each_pair's_order": {"agree": 3, "disagree": 0}, "mean_difference": 5.0, "mean_absolute_difference_as_percent_of_the_mean_size": 12.5, "mean_absolute_difference_in_changes_between_members_as_percent_of_their_mean_size": 37.0}, "PBEsol against r²SCAN+rVV10": {"on_each_member's_sign": {"agree": 3, "disagree": 0}, "on_each_pair's_order": {"agree": 3, "disagree": 0}, "mean_difference": 2.6, "mean_absolute_difference_as_percent_of_the_mean_size": 6.5, "mean_absolute_difference_in_changes_between_members_as_percent_of_their_mean_size": 2.8}, "LDA against r²SCAN+rVV10": {"on_each_member's_sign": {"agree": 3, "disagree": 0}, "on_each_pair's_order": {"agree": 3, "disagree": 0}, "mean_difference": -4.47, "mean_absolute_difference_as_percent_of_the_mean_size": 11.2, "mean_absolute_difference_in_changes_between_members_as_percent_of_their_mean_size": 44.8}, "HSE06 against r²SCAN+rVV10": {"on_each_member's_sign": {"agree": 3, "disagree": 0}, "on_each_pair's_order": {"agree": 3, "disagree": 0}, "mean_difference": 2.57, "mean_absolute_difference_as_percent_of_the_mean_size": 6.4, "mean_absolute_difference_in_changes_between_members_as_percent_of_their_mean_size": 16.6}}}, {"quantity": "the monoclinic phase's mean static permittivity", "methods_and_checks": ["DFT, for one domain at 0 K, from structures that the learned potential PET-MAD proposed. Each functional has its own relaxations. Against measurements, the static permittivity of stress-free cells in r²SCAN+rVV10 had errors of −31 to +145% (8 values) in HfO2 and its alloys and −11 to +27% (6 values) in ZrO2 and its alloys."], "members": [{"member": "n = 0 (Zr32O64)", "r²SCAN+rVV10": 19.8, "r²SCAN": 20.1, "PBEsol": 20.6, "LDA": 19.5, "HSE06": 19.2}, {"member": "n = 1 (Zr30YGaO63)", "r²SCAN+rVV10": 19.7, "r²SCAN": 19.9, "PBEsol": 20.5, "LDA": 19.4, "HSE06": 19.2}, {"member": "n = 2 (Zr28Y2Ga2O62)", "r²SCAN+rVV10": 19.3, "r²SCAN": 19.5, "PBEsol": 19.9, "LDA": 19.1, "HSE06": 18.7}], "agreement": {"margin": 0.2, "all methods": {"on_each_member's_sign": {"agree": 3, "disagree": 0}, "on_each_pair's_order": {"agree": 2, "disagree": 0, "too_close_to_tell": 1}}, "r²SCAN against r²SCAN+rVV10": {"on_each_member's_sign": {"agree": 3, "disagree": 0}, "on_each_pair's_order": {"agree": 2, "disagree": 0, "too_close_to_tell": 1}, "mean_difference": 0.233, "mean_absolute_difference_as_percent_of_the_mean_size": 1.2, "mean_absolute_difference_in_changes_between_members_as_percent_of_their_mean_size": 20.0}, "PBEsol against r²SCAN+rVV10": {"on_each_member's_sign": {"agree": 3, "disagree": 0}, "on_each_pair's_order": {"agree": 2, "disagree": 0, "too_close_to_tell": 1}, "mean_difference": 0.733, "mean_absolute_difference_as_percent_of_the_mean_size": 3.7, "mean_absolute_difference_in_changes_between_members_as_percent_of_their_mean_size": 40.0}, "LDA against r²SCAN+rVV10": {"on_each_member's_sign": {"agree": 3, "disagree": 0}, "on_each_pair's_order": {"agree": 2, "disagree": 0, "too_close_to_tell": 1}, "mean_difference": -0.267, "mean_absolute_difference_as_percent_of_the_mean_size": 1.4, "mean_absolute_difference_in_changes_between_members_as_percent_of_their_mean_size": 20.0}, "HSE06 against r²SCAN+rVV10": {"on_each_member's_sign": {"agree": 3, "disagree": 0}, "on_each_pair's_order": {"agree": 2, "disagree": 0, "too_close_to_tell": 1}, "mean_difference": -0.567, "mean_absolute_difference_as_percent_of_the_mean_size": 2.9, "mean_absolute_difference_in_changes_between_members_as_percent_of_their_mean_size": 20.0}}}]}